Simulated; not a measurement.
{"formula": "LiSi2N3", "space_group": "Cmc2_1", "property": "point defect", "of": {"defect": "N vacancy", "site": ["N", "4a", 0, 0.2255, 0.5666]}, "method": {"name": "r²SCAN supercell at one k-point, searched from several starting structures in PBEsol, corrected for its size, and set against HSE06's band edges", "program": "VASP 6.6.1, with our DFT code for the band edges and the permittivity, and pydefect 0.10.1 for the correction", "known_error": "Seven anion vacancies' levels were 0.6 eV from measured ones on average; formation energies were 0.5 eV off for Schottky and Frenkel pairs, nearly all in halides, and a like calculation of neutral oxygen vacancies was 0.8 eV off."}, "notes": ["The remaining notes are on the crystal's structure and ground state.", "The gap in r²SCAN is typically 20 to 30% too narrow, by our tests."], "values": {"host_band_gap_eV": 6.51, "stable_charges": [3, 1, 0, -1, -2, -3], "further_charges_may_be_stable": true, "transition_levels": [{"charges": "+3/+1", "above_valence_band_eV": 0.3, "below_conduction_band_eV": 6.21}, {"charges": "+1/0", "above_valence_band_eV": 3.92, "below_conduction_band_eV": 2.59}, {"charges": "0/-1", "above_valence_band_eV": 4.49, "below_conduction_band_eV": 2.02}, {"charges": "-1/-2", "above_valence_band_eV": 5.53, "below_conduction_band_eV": 0.98}, {"charges": "-2/-3", "above_valence_band_eV": 5.7, "below_conduction_band_eV": 0.81}], "formation_energy_with_fermi_level_at_valence_band_top_eV": {"+3": -1.66, "+2": -1.32, "+1": -1.06, "0": 2.86, "-1": 7.34, "-2": 12.87, "-3": 18.57}, "formation_energy_with_fermi_level_in_mid_gap_eV": 2.19, "growth_for_these_energies": {"favours_the_defect": "most", "chemical_potentials_from_elements_at_0_K_eV": {"N": -2.51}, "in_equilibrium_with": ["elemental Si", "solid LiSi from the Materials Project"]}, "opposite_growth": {"chemical_potentials_from_elements_at_0_K_eV": {"N": -1.03}, "in_equilibrium_with": ["N₂ gas at 1000 K and 1 bar"], "adds_to_formation_energy_eV": 1.48}, "unpaired_electrons": {"+3": 0, "+1": 0, "0": 1, "-1": 0, "-2": 1, "-3": 0}, "capture_of_a_carrier": {"charge_before": 0, "captures": "hole", "zero_phonon_line_eV": 3.92, "relaxation_energy_eV": 1.08, "mean_phonon_energy_meV": 69, "huang_rhys_factor": 15.7, "classical_barrier_to_nonradiative_capture_eV": 1.85, "emission_peak_if_radiative_eV": 2.83, "emission_width_at_300_K_eV": 0.69}}, "structure": {"cell": {"a": 9.206, "b": 5.286, "c": 4.778}, "sites": [["Li", "4a", 0, 0.159, 0], ["Si", "8b", 0.1658, 0.3366, 0.4875], ["N", "4a", 0, 0.2255, 0.5666], ["N", "8b", 0.1981, 0.3606, 0.126]], "relaxed_in": "r²SCAN", "starting_structure": "a calculated one from the Materials Project"}, "ground_state": {"method": "r²SCAN", "program": "our DFT code", "energy_above_hull_meV_per_atom": 0, "magnetic_order": "none"}, "notes_on_the_results": {"notes": ["Charges from +3 to −3 were calculated, in a supercell of 96 atoms whose images lie 10.6 Å apart. There, at one mean-value k-point, away from Γ, VASP relaxed 20 defect structures with PBEsol, and then, with r²SCAN, the best at each charge that the defect held. A relaxation stops, often at its first step in the second functional, once it is predicted to gain under 4 meV more in the first or 8 meV in the second, and that gain is counted. One that runs out of steps may have up to 50 meV left. The size correction (after Kumagai and Oba) uses a static permittivity of 7.7 to 9.5 by axis. Of two sites it is on the one that is lowest at a charge of +3, by 0.71 eV in PBEsol. Its other charges were started only there, and on another site its levels may differ.", "Aligned by the mean electrostatic potential, HSE06's valence-band top lies 0.67 eV below r²SCAN's, and its conduction-band bottom 0.09 eV above r²SCAN's, whose gap is 5.75 eV with the supercell's settings. Unless it is said below, a deep level stays put while those edges move, so its depth changes by that edge's shift.", "The level (+3/+1) takes more than one electron at once, but there the charge +2 lies 0.03 eV higher, so near that a negative U isn't shown.", "At a charge of +3, its 2 nearest Si (at first 1.68 Å away) move about 0.5 Å outwards. At a charge of +1, its 2 nearest Si (at first 1.68 Å away) move about 0.1 Å inwards. At a charge of 0, with one unpaired electron and 62% of the atoms' spin on two Si, its 2 nearest Si (at first 1.68 Å away) move by under 0.05 Å on average. At a charge of −1, its 2 nearest Si (at first 1.68 Å away) move by under 0.05 Å on average. At a charge of −2, with one unpaired electron and 30% of the atoms' spin on one Si and one N, its 2 nearest Si (at first 1.68 Å away) move by 0.1 to 0.6 Å inwards.", "At a charge of 0 the defect can capture a hole from the valence-band top, which frees 3.92 eV. The atoms then move, by 2.7 amu^½ Å in mass-weighted distance, and give 1.08 eV to phonons, so the emission peaks at 2.83 eV. Of that relaxation, 0.27 eV is the correction for the cell's size, mostly for the ions' polarisation beyond it. The motion and its forces are only those within the cell. By the forces that set off that motion, the phonons' mean energy is 69 meV, and so the Huang–Rhys factor is 16. That makes the band 0.64 eV wide at half its height in the cold, and 0.69 eV at 300 K. The two states' parabolas cross 1.9 eV up, which is the classical barrier to capture without light. Any error in HSE06's gap passes into these energies. Stiff modes rule the phonons' mean energy, so the Huang–Rhys factor is a lower bound. The hole is taken from its band's edge, though by this method it first traps itself in this crystal, by 0.36 eV, which would lower the zero-phonon line by as much. In our tests in GaN, this method's emission peaks were 0.15 to 0.9 eV too low.", "With the Fermi level at the conduction-band bottom, Si on N's site and a distant vacancy of Si together cost 2.3 eV less, so there this vacancy may turn into such a pair. A separate search, for the crystal's doping limits, found this defect lower, with a formation energy at the valence-band top of 12.56 eV at a charge of −2 and 24.80 eV at −4, though perhaps on another site. So a stable charge or a level may be missing or wrong here.", "N₂ is taken as no richer than at 1000 K and 1 bar, and all else is at 0 K. With the Fermi level less than 1.06 eV above the valence-band top, or less than 0.32 eV below the conduction-band bottom, its energy is below zero, so it would form until it had pushed the Fermi level back.", "The size correction reaches 2.2 eV, so the energy at a charge of +3 and −3 is less sure. The level (+3/+1) lies inside r²SCAN's own valence band, and would leave the gap if it moved with that edge to HSE06's. By this method, the last hole at a charge of +3 is bound hardly more deeply, if at all, than one that traps itself in the perfect crystal, which gains 0.36 eV with its self-interaction avoided. So it may belong or pass to the host, and that charge may not be stable. The charge −2 is stable by only 0.08 eV, which is within this method's error, so it may not be stable at all. Its structure at a charge of −3 isn't described here, and may differ by bonds that are broken or made. HSE06 often makes so wide a gap too narrow, by a few tenths of an eV or, in the widest, by over 2 eV, so levels may lie further from one edge or both than is given, and one just inside the true gap may be missed. The edges' error also passes into the formation energies of charged states, and of those with a shallow or localised carrier."]}, "run_times": {"this_property": ["Our DFT code, r²SCAN single point (12 atoms, 96 k-points): 4 s on 4 vCPUs (Intel Xeon 6975P-C).", "Our DFT code, HSE06 single point with band energies (12 atoms, 48 k-points, bands at 6 k-points): 32 s on 16 vCPUs (AMD EPYC).", "Our DFT code, r²SCAN single point with band energies (12 atoms, 216 k-points, bands at 4 k-points): 13 s on 4 vCPUs (Intel Xeon).", "Our DFT code, r²SCAN DFPT Γ-point phonons, permittivity and Born charges with their ground state (12 atoms, 96 k-points, further k-points of its own for the field's response): 46 s on 4 vCPUs (Intel Xeon 6975P-C).", "pydefect, finite-size charge corrections, 25 runs: 1 to 4 s each on 4 vCPUs (AMD EPYC), summing to 60 s.", "Its runs, timed or not, include those on the perfect crystal, and any on an element, but not those behind its hull of competing phases."]}}